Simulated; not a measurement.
{"formula": "Y2Zn15Al2", "space_group": "R-3m", "property": "orbital make-up of the electronic states", "method": {"name": "r²SCAN, with Löwdin's projections of the states", "program": "our DFT code", "known_error": "In our tests on 61 crystals, our DFT code and VASP agreed within 0.05 eV on a centre and 1 point on a share nine times in ten, but another choice of orbitals often changes a share by 10 to 60% of itself, and typically moves a centre by 0.1 eV, or by 0.3 for an early metal's d and 0.7 for a metal's p."}, "notes": ["Our DFT code projects the states on free atoms' orbitals, made orthogonal by Löwdin's method, and our own script averages over energy, so counts and shares are approximate.", "A shell's centre is the mean energy of the middle 80% of its filled states, over all its element's atoms, and its marks are the means around their 10% and 90% points. Its count includes its share of the bonds, so a formally empty shell has one too.", "In our tests against measurement (in arXiv:1505.05245 and arXiv:2007.11150), r²SCAN put the d states of Zn and Cd 1.6 to 3.2 eV too high.", "Energies are from the Fermi level, and states are counted down to −17 eV. A shell may have gaps between its marks, so its centre is a mean and needn't be a level. Weight in a distant band can pull a mark far out, and the centre too.", "Densities of states are of both spins, and are converged to about 5%, except beside narrow peaks and in dips. Those at the Fermi level are averaged over about 0.1 eV, so beside a steep edge they take in its tail.", "The d shell of Y is wide enough to take in part of the neighbours' states, so its weight in the filled states and at the Fermi level can be too high."], "caution": "Some of these results are doubtful; see the notes after them.", "structure": {"cell": {"a": 8.904, "c": 12.961}, "sites": [["Y", "6c", 0, 0, 0.337], ["Zn", "9d", 0.5, 0, 0.5], ["Zn", "18f", 0.299, 0, 0], ["Zn", "18h", 0.1619, 0.8381, 0.487], ["Al", "6c", 0, 0, 0.1001]], "relaxed_in": "r²SCAN", "starting_structure": "a calculated one from the Alexandria database"}, "values": {"filled_shells": {"Y 4d": {"electrons_per_atom": 3.0, "centre_eV": -2.37, "lower_mark_eV": -6.8, "upper_mark_eV": -0.5}, "Zn 3d": {"electrons_per_atom": 10.0, "centre_eV": -8.06, "lower_mark_eV": -8.8, "upper_mark_eV": -7.5}, "Al 3p": {"electrons_per_atom": 3.3, "centre_eV": -4.11, "lower_mark_eV": -8.9, "upper_mark_eV": -1.1}}, "states_at_the_fermi_level_per_eV_per_atom": 0.17, "mean_states_per_eV_per_atom_in_ranges_from_the_fermi_level": {"−1.5 to 0 eV": 0.26, "−0.3 to 0 eV": 0.19, "0 to 0.3 eV": 0.18, "0 to 1.5 eV": 0.28}, "shares_at_the_fermi_level_percent": {"Y 4d": 29, "Al 3p": 10, "Zn 3d": 2, "the rest": 59}, "states_at_the_fermi_level_per_eV_per_atom_of_its_element": {"Y 4d": 0.48, "Zn 3d": 0.005, "Al 3p": 0.16}}, "ground_state": {"method": "r²SCAN", "program": "our DFT code", "energy_above_hull_meV_per_atom": 2, "magnetic_order": "none"}, "notes_on_the_results": {"notes": ["Within 1.5 eV of the Fermi level the density of states, per eV and atom and averaged over about 0.1 eV, is highest (0.49) at the upper end of that range. Within 1.5 eV of the Fermi level it is lowest (0.17) at −0.40 eV.", "The rest of the states lies in shells that aren't named, such as most elements' outer s, or in no orbital, as between the atoms. At the Fermi level it is so large that the named shells are a poor description. Most metals' empty p shells aren't projected on, so their neighbours' counts and shares take in part of that weight."]}, "run_times": {"this_property": ["Our DFT code, r²SCAN single point with density of states (19 atoms, 6×6×6 k-mesh, 10×10×10 k-mesh for the density of states): 35 s on 16 vCPUs (AMD EPYC)."]}}